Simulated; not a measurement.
{"formula": "NaPdInF6", "space_group": "P-31c", "property": "electric field gradients and quadrupole couplings", "method": {"name": "r²SCAN", "program": "dft", "known_error": "In our tests on 74 crystals, none a known magnet or with a U, 83 quadrupole couplings lay typically 10% from the measured ones, but small ones can be far off, and in four salts with nearly degenerate d orbitals Fe's Mössbauer splittings were mostly 1.6 to 3 times too large."}, "notes": ["The gradients are for atoms at rest. Vzz is the tensor's principal value of largest size. A coupling is the size of eQVzz/h, for the isotope's tabulated quadrupole moment Q (Stone, IAEA, INDC(NDS)-0833, 2021).", "Spin–orbit coupling is left out, which can move the gradients at and beside In. In our tests it moved some heavy elements' by next to nothing, and Bi's in Bi₂Se₃ by over half.", "The gradients are those of the magnetic state, whose order, uneven filling of the orbitals or slight distortion can give a site a gradient or an asymmetry that the structure's symmetry forbids. Where it makes a site's atoms differ, the largest is given. An NQR line leaves out the hyperfine field of that order, which would split it.", "The remaining notes are on the crystal's structure and ground state.", "r²SCAN can choose the wrong magnetic order, or give one to a crystal that really has none."], "caution": "The crystal's structure or ground state is in some doubt; see the notes after the results.", "values": {"sites": {"Na": {"Vzz_1e21_V_per_m2": 0.32, "asymmetry": 0.0, "isotope": "23Na", "quadrupole_coupling_size_MHz": 0.802, "highest_NQR_line_MHz": 0.401}, "Pd": {"Vzz_1e21_V_per_m2": null}, "In": {"Vzz_1e21_V_per_m2": 5.57, "asymmetry": 0.0, "Vzz_axis": "along c", "isotope": "115In", "quadrupole_coupling_size_MHz": 104, "highest_NQR_line_MHz": 17.3}, "F": {"Vzz_1e21_V_per_m2": -8.4, "asymmetry": 0.51}}}, "structure": {"cell": {"a": 5.635, "c": 9.322}, "sites": [["Na", "2b", 0, 0, 0], ["Pd", "2c", "1/3", "2/3", 0.25], ["In", "2d", "2/3", "1/3", 0.25], ["F", "12i", 0.0128, 0.3555, 0.6327]], "relaxed_in": "r²SCAN", "starting_structure": "a calculated one from the Alexandria database"}, "ground_state": {"method": "r²SCAN", "program": "dft", "energy_above_hull_meV_per_atom": 33, "magnetic_order": "ferromagnetic", "kind_of_order_is_decided_in_this_method": false}, "notes_on_the_results": {"notes": ["In 10²¹ V/m², Vzz comes out as −0.8 (asymmetry 0.00) at Pd. That isn't given as a value, since it's what is left of large parts that cancel, on which our codes have disagreed.", "By Löwdin's projections, In's p orbital along the axis of Vzz holds 0.30 electrons, and the two across it 0.34 each on average. These counts move charge from anions to cations, so they compare only between sites with like neighbours, and to about 0.03 electron. In our tests an imbalance of under 0.2 electron followed the gradient poorly.", "The remaining notes are on the crystal's structure and ground state.", "The magnetic order is undecided, since the lowest states are too close to rank with confidence.", "Without a U, the gap in r²SCAN of a compound with moments on an open d shell can be several times too narrow."]}, "run_times": {"this_property": ["r²SCAN single point with electric field gradients (18 atoms, 196 k-points, spin-polarised): 19 s on 16 vCPUs (Intel Xeon).", "r²SCAN single point (18 atoms, 196 k-points, spin-polarised): 9 s on 16 vCPUs (AMD EPYC).", "Together these used 7.5 vCPU-minutes."]}}